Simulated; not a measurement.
{"formula": "Ca2Bi2O5", "space_group": "P-1", "property": "effective masses", "method": {"name": "r²SCAN without spin–orbit coupling or phonons, as the bare bands' conductivity masses, averaged over each edge's carriers at 300 K", "program": "The DFT code and BoltzTraP2 26.3.1"}, "notes": ["A carrier's mass is the harmonic mean over directions.", "The distance to the next band is the least at one k-point, among the states within 0.1 eV of the edge.", "Spin–orbit coupling on its heavy atoms can change the masses markedly.", "Coordinates of k are in the reciprocal axes of the conventional cell."], "caution": "Some of these results are doubtful; see the notes after them.", "values": {"electron_mass_mₑ": 3.3, "electron_masses_by_direction_mₑ": {"at 34° from the normal to the bc plane": 1.6, "at 34° from a": 3.9, "at 34° from b": 26}, "electron_density_of_states_mass_mₑ": 4.2, "effective_density_of_conduction_states_at_300_K_per_cm3": 2.2e+20, "conduction_bottom_at": "zone-boundary point k = (0.5, 0, 0)", "distance_to_the_next_conduction_band_eV": 0.13, "hole_mass_mₑ": 5.8, "hole_masses_by_direction_mₑ": {"at 19° from the normal to the ac plane": 3.7, "at 41° from the normal to the bc plane": 5.3, "at 25° from c": 16}, "hole_density_of_states_mass_mₑ": 5.9, "effective_density_of_valence_states_at_300_K_per_cm3": 3.6e+20, "valence_top_at": "near k = (0.15, −0.5, 0.32)", "distance_to_the_next_valence_band_eV": 0.01}, "structure": {"cell": {"a": 10.112, "b": 10.165, "c": 10.524, "alpha": 107.45, "beta": 116.87, "gamma": 93.32}, "sites": [["Ca", "2i", 0.0232, 0.4407, 0.3368], ["Ca", "2i", 0.071, 0.6709, 0.161], ["Ca", "2i", 0.1552, 0.9101, 0.9771], ["Ca", "2i", 0.2992, 0.2841, 0.1855], ["Ca", "2i", 0.3947, 0.653, 0.4848], ["Ca", "2i", 0.3993, 0.8426, 0.8538], ["Bi", "2i", 0.0727, 0.8116, 0.5341], ["Bi", "2i", 0.189, 0.0734, 0.3326], ["Bi", "2i", 0.2507, 0.1655, 0.8215], ["Bi", "2i", 0.2926, 0.5572, 0.0138], ["Bi", "2i", 0.3484, 0.4248, 0.6478], ["Bi", "2i", 0.4793, 0.9305, 0.3051], ["O", "2i", 0.0248, 0.0636, 0.7223], ["O", "2i", 0.0722, 0.5858, 0.9231], ["O", "2i", 0.1029, 0.1203, 0.1382], ["O", "2i", 0.12, 0.4239, 0.5786], ["O", "2i", 0.1362, 0.769, 0.7366], ["O", "2i", 0.152, 0.6708, 0.4081], ["O", "2i", 0.1949, 0.3403, 0.9668], ["O", "2i", 0.2228, 0.8829, 0.22], ["O", "2i", 0.3015, 0.959, 0.6773], ["O", "2i", 0.3254, 0.4049, 0.4339], ["O", "2i", 0.3315, 0.0897, 0.9968], ["O", "2i", 0.3251, 0.606, 0.232], ["O", "2i", 0.3991, 0.8324, 0.0724], ["O", "2i", 0.4286, 0.1331, 0.3409], ["O", "2i", 0.441, 0.638, 0.7257]], "relaxed_in": "r²SCAN", "starting_structure": "a calculated one from the Materials Project"}, "ground_state": {"method": "r²SCAN", "program": "dft", "energy_above_hull_meV_per_atom": 7, "magnetic_order": "none"}, "notes_on_the_results": {"notes": ["The remaining notes are on the crystal's structure and ground state.", "Learned potentials relaxed some other structures of this formula and put them higher, and DFT didn't calculate them, so one may still be lower.", "Without spin–orbit coupling, a wide gap in r²SCAN of an oxide of Bi is typically within about 10% of the measured edge of absorption."], "on_the_method": {"known_error": "We have no test on bands as narrow as its electrons' and holes', whose masses depend strongly on the functional, and whose real carriers often hop as small polarons."}}, "run_times": {"this_property": ["r²SCAN single point with band energies, 6 runs (54 atoms, 18 k-points): from 18 s (bands at 1 k-point) to 2.8 min (bands at 320 k-points) on 16 vCPUs, summing to 11 min.", "BoltzTraP2, band interpolation and Boltzmann transport (54 atoms, 12 bands, 491 irreducible k-points): 4 s on 4 vCPUs (AMD EPYC).", "Together these used 2.9 vCPU-hours."]}}